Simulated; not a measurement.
{"material": "amorphous Ga₀.₆Lu₀.₄O₁.₅ on 4H-SiC", "family": "amorphous insulators on GaN and silicon carbide", "design": {"channel": "4H-SiC", "host": "Ga", "guest": "Lu", "share": 0.4, "nitrogen": 0}, "what": "one periodic stack of amorphous Ga₀.₆Lu₀.₄O₁.₅ and 4H-SiC(0001), with two interfaces", "formula": "Ga25Lu17C120H24O75Si120", "method": "Quenched from the melt with the learned potential PET-MAD, and partly relaxed in r²SCAN with the channel's inner planes held. The barriers use this stack's line-up, HSE06 edges for the channel, and dielectric-dependent PBE0 edges for the vibrating glass. The channel is two mirrored halves, whose backs are capped with hydrogen and face each other across a gap.", "check_against_measurements": {"summary": "Barriers for holes were compared with 18 photoemission values from three groups, mostly of simple oxides on GaN. A change of insulator within one group's values was 0.63 eV off, against 1.03 eV for predicting no change, but among the metal oxides alone it was hardly better than predicting no change. Barriers for electrons failed the same check (1.6 eV off, no better than no change), and oxynitrides, the interface's own dipole and the other properties are unchecked.", "properties": {"barrier for holes": {"bar": "missed, with an error in a change of 0.63 eV, where 0.5 was allowed and predicting no change gives 1.03", "least_change_taken_as_resolved": "0.65 eV"}}, "failed": {"barrier for electrons": "an error in a change of 1.63 eV, against a bar of 0.50 and 1.60 for predicting no change"}}, "known_limit": "Against 12 measured cases on GaN and SiC, ten of this method's conduction edges were within about 0.8 eV, as often high as low. MgO's was about 3 eV too low, and that of an oxide of Al and Ti 1.5 eV too high. So a change in the barrier for electrons between insulators was no better than predicting none.", "caveats": ["By our own rule, a cell is partly crystallised if its cations' strongest Bragg peak is over half a perfect crystal's. Glassy ones have 0.15 to 0.4 of it, and some lie between.", "The hybrid's gaps of these glasses can miss those of real films by about 2 eV either way. Silica's is 9.9 eV against a measured 8.9 (Afanas'ev and Stesmans, 2000), and MgO's barriers on GaN are 2.3 eV for holes and 0.1 for electrons, against a measured 1.2 and 2.8 (Supardan and colleagues, 2019)."], "quench_ps": 13.8, "partly_crystallised": false, "strongest_bragg_peak_of_the_cations": 0.314, "barriers_ev": {"electrons": -0.063, "holes": 2.023}, "r2scan_gap_at_one_k_point_ev": 2.776, "largest_force_left_ev_angstrom": 0.114, "structure_from_learned_potential": {"lattice_angstrom": [[9.228, 5.328, 0.0], [-9.228, 5.328, 0.0], [0.0, 0.0, 43.942]], "sites_fractional": [["Si", 0.9999, 0.5021, 0.6246], ["Si", 0.1624, 0.8354, 0.6214], ["Si", 0.9994, 0.0051, 0.6242], ["Si", 0.1642, 0.3343, 0.624], ["Si", 0.3276, 0.6669, 0.6241], ["Si", 0.3338, 0.1689, 0.6249], ["Si", 0.4945, 0.4995, 0.6237], ["Si", 0.6633, 0.8378, 0.6238], ["Si", 0.4973, 0.0054, 0.624], ["Si", 0.6653, 0.34, 0.6237], ["Si", 0.8294, 0.6692, 0.6242], ["Si", 0.8265, 0.167, 0.6218], ["C", 0.1645, 0.6682, 0.6092], ["C", 0.3308, 0.0022, 0.6091], ["C", 0.1667, 0.1692, 0.6101], ["C", 0.33, 0.502, 0.61], ["C", 0.4952, 0.8351, 0.6103], ["C", 0.4975, 0.3357, 0.6093], ["C", 0.6623, 0.6681, 0.6101], ["C", 0.8317, 0.001, 0.609], ["C", 0.6618, 0.1709, 0.6089], ["C", 0.8339, 0.5044, 0.6101], ["C", 0.9951, 0.836, 0.6095], ["C", 0.9982, 0.335, 0.6096], ["Si", 0.1665, 0.6666, 0.5662], ["Si", 0.3333, 0.0008, 0.5663], ["Si", 0.1667, 0.167, 0.5667], ["Si", 0.3328, 0.5004, 0.5665], ["Si", 0.4989, 0.8335, 0.5667], ["Si", 0.4994, 0.3335, 0.5665], ["Si", 0.6659, 0.6667, 0.5667], ["Si", 0.8333, 0.9998, 0.5663], ["Si", 0.6654, 0.1675, 0.5662], ["Si", 0.8336, 0.5008, 0.5667], ["Si", 0.9986, 0.8338, 0.5663], ["Si", 0.9999, 0.3338, 0.5665], ["C", 0.1667, 0.5, 0.5521], ["C", 0.3333, 0.8333, 0.5521], ["C", 0.1667, 1.0, 0.5521], ["C", 0.3333, 0.3333, 0.5521], ["C", 0.5, 0.6667, 0.5521], ["C", 0.5, 0.1667, 0.5521], ["C", 0.6667, 0.5, 0.5521], ["C", 0.8333, 0.8333, 0.5521], ["C", 0.6667, 1.0, 0.5521], ["C", 0.8333, 0.3333, 0.5521], ["C", 0.0, 0.6667, 0.5521], ["C", 0.0, 0.1667, 0.5521], ["Si", 0.1667, 0.5, 0.509], ["Si", 0.3333, 0.8333, 0.509], ["Si", 0.1667, 1.0, 0.509], ["Si", 0.3333, 0.3333, 0.509], ["Si", 0.5, 0.6667, 0.509], ["Si", 0.5, 0.1667, 0.509], ["Si", 0.6667, 0.5, 0.509], ["Si", 0.8333, 0.8333, 0.509], ["Si", 0.6667, 1.0, 0.509], ["Si", 0.8333, 0.3333, 0.509], ["Si", 0.0, 0.6667, 0.509], ["Si", 0.0, 0.1667, 0.509], ["C", 0.1667, 0.6667, 0.4947], ["C", 0.3333, 0.0, 0.4947], ["C", 0.1667, 0.1667, 0.4947], ["C", 0.3333, 0.5, 0.4947], ["C", 0.5, 0.8333, 0.4947], ["C", 0.5, 0.3333, 0.4947], ["C", 0.6667, 0.6667, 0.4947], ["C", 0.8333, 0.0, 0.4947], ["C", 0.6667, 0.1667, 0.4947], ["C", 0.8333, 0.5, 0.4947], ["C", 0.0, 0.8333, 0.4947], ["C", 0.0, 0.3333, 0.4947], ["Si", 0.1667, 0.6667, 0.4517], ["Si", 0.3333, 0.0, 0.4517], ["Si", 0.1667, 0.1667, 0.4517], ["Si", 0.3333, 0.5, 0.4517], ["Si", 0.5, 0.8333, 0.4517], ["Si", 0.5, 0.3333, 0.4517], ["Si", 0.6667, 0.6667, 0.4517], ["Si", 0.8333, 0.0, 0.4517], ["Si", 0.6667, 0.1667, 0.4517], ["Si", 0.8333, 0.5, 0.4517], ["Si", 0.0, 0.8333, 0.4517], ["Si", 0.0, 0.3333, 0.4517], ["C", 1.0, 0.5, 0.4375], ["C", 0.1667, 0.8333, 0.4375], ["C", 0.0, 0.0, 0.4375], ["C", 0.1667, 0.3333, 0.4375], ["C", 0.3333, 0.6667, 0.4375], ["C", 0.3333, 0.1667, 0.4375], ["C", 0.5, 0.5, 0.4375], ["C", 0.6667, 0.8333, 0.4375], ["C", 0.5, 1.0, 0.4375], ["C", 0.6667, 0.3333, 0.4375], ["C", 0.8333, 0.6667, 0.4375], ["C", 0.8333, 0.1667, 0.4375], ["Si", 1.0, 0.5, 0.3944], ["Si", 0.1667, 0.8333, 0.3944], ["Si", 0.0, 0.0, 0.3944], ["Si", 0.1667, 0.3333, 0.3944], ["Si", 0.3333, 0.6667, 0.3944], ["Si", 0.3333, 0.1667, 0.3944], ["Si", 0.5, 0.5, 0.3944], ["Si", 0.6667, 0.8333, 0.3944], ["Si", 0.5, 1.0, 0.3944], ["Si", 0.6667, 0.3333, 0.3944], ["Si", 0.8333, 0.6667, 0.3944], ["Si", 0.8333, 0.1667, 0.3944], ["C", 0.1667, 0.6667, 0.3801], ["C", 0.3333, 0.0, 0.3801], ["C", 0.1667, 0.1667, 0.3801], ["C", 0.3333, 0.5, 0.3801], ["C", 0.5, 0.8333, 0.3801], ["C", 0.5, 0.3333, 0.3801], ["C", 0.6667, 0.6667, 0.3801], ["C", 0.8333, 0.0, 0.3801], ["C", 0.6667, 0.1667, 0.3801], ["C", 0.8333, 0.5, 0.3801], ["C", 0.0, 0.8333, 0.3801], ["C", 0.0, 0.3333, 0.3801], ["H", 0.1667, 0.6667, 0.3557], ["H", 0.3333, 0.0, 0.3557], ["H", 0.1667, 0.1667, 0.3557], ["H", 0.3333, 0.5, 0.3557], ["H", 0.5, 0.8333, 0.3557], ["H", 0.5, 0.3333, 0.3557], ["H", 0.6667, 0.6667, 0.3557], ["H", 0.8333, 0.0, 0.3557], ["H", 0.6667, 0.1667, 0.3557], ["H", 0.8333, 0.5, 0.3557], ["H", 0.0, 0.8333, 0.3557], ["H", 0.0, 0.3333, 0.3557], ["Si", 0.0017, 0.5004, 0.001], ["Si", 0.1694, 0.8355, 0.0015], ["Si", 0.9976, 0.9961, 0.9993], ["Si", 0.166, 0.3356, 0.999], ["Si", 0.3351, 0.6671, 0.0011], ["Si", 0.3349, 0.1679, 0.9991], ["Si", 0.5032, 0.5046, 0.9993], ["Si", 0.6691, 0.8331, 0.9991], ["Si", 0.5015, 0.003, 0.0006], ["Si", 0.6686, 0.3345, 0.9994], ["Si", 0.8362, 0.6694, 0.0003], ["Si", 0.8322, 0.1671, 0.0014], ["C", 0.1684, 0.6681, 0.0148], ["C", 0.3348, 0.0023, 0.0144], ["C", 0.1664, 0.1671, 0.0123], ["C", 0.3337, 0.4993, 0.0142], ["C", 0.5022, 0.8354, 0.0137], ["C", 0.5008, 0.3352, 0.0132], ["C", 0.6691, 0.6681, 0.0144], ["C", 0.8338, 0.9999, 0.0142], ["C", 0.6667, 0.1679, 0.0149], ["C", 0.8347, 0.5012, 0.0139], ["C", 0.0024, 0.8345, 0.0148], ["C", 0.0006, 0.3338, 0.0146], ["Si", 0.1669, 0.6669, 0.0577], ["Si", 0.3336, 0.0007, 0.0575], ["Si", 0.1666, 0.167, 0.0566], ["Si", 0.3332, 0.4994, 0.0572], ["Si", 0.5008, 0.8338, 0.0571], ["Si", 0.5001, 0.3338, 0.0568], ["Si", 0.667, 0.6668, 0.0572], ["Si", 0.8333, 0.9996, 0.0572], ["Si", 0.6665, 0.1669, 0.0576], ["Si", 0.8333, 0.5001, 0.0572], ["Si", 0.0002, 0.8336, 0.0576], ["Si", 0.0003, 0.3335, 0.0575], ["C", 0.1667, 0.5, 0.0715], ["C", 0.3333, 0.8333, 0.0715], ["C", 0.1667, 1.0, 0.0715], ["C", 0.3333, 0.3333, 0.0715], ["C", 0.5, 0.6667, 0.0715], ["C", 0.5, 0.1667, 0.0715], ["C", 0.6667, 0.5, 0.0715], ["C", 0.8333, 0.8333, 0.0715], ["C", 0.6667, 1.0, 0.0715], ["C", 0.8333, 0.3333, 0.0715], ["C", 0.0, 0.6667, 0.0715], ["C", 0.0, 0.1667, 0.0715], ["Si", 0.1667, 0.5, 0.1146], ["Si", 0.3333, 0.8333, 0.1146], ["Si", 0.1667, 1.0, 0.1146], ["Si", 0.3333, 0.3333, 0.1146], ["Si", 0.5, 0.6667, 0.1146], ["Si", 0.5, 0.1667, 0.1146], ["Si", 0.6667, 0.5, 0.1146], ["Si", 0.8333, 0.8333, 0.1146], ["Si", 0.6667, 1.0, 0.1146], ["Si", 0.8333, 0.3333, 0.1146], ["Si", 0.0, 0.6667, 0.1146], ["Si", 0.0, 0.1667, 0.1146], ["C", 0.1667, 0.6667, 0.129], ["C", 0.3333, 0.0, 0.129], ["C", 0.1667, 0.1667, 0.129], ["C", 0.3333, 0.5, 0.129], ["C", 0.5, 0.8333, 0.129], ["C", 0.5, 0.3333, 0.129], ["C", 0.6667, 0.6667, 0.129], ["C", 0.8333, 0.0, 0.129], ["C", 0.6667, 0.1667, 0.129], ["C", 0.8333, 0.5, 0.129], ["C", 0.0, 0.8333, 0.129], ["C", 0.0, 0.3333, 0.129], ["Si", 0.1667, 0.6667, 0.1719], ["Si", 0.3333, 0.0, 0.1719], ["Si", 0.1667, 0.1667, 0.1719], ["Si", 0.3333, 0.5, 0.1719], ["Si", 0.5, 0.8333, 0.1719], ["Si", 0.5, 0.3333, 0.1719], ["Si", 0.6667, 0.6667, 0.1719], ["Si", 0.8333, 0.0, 0.1719], ["Si", 0.6667, 0.1667, 0.1719], ["Si", 0.8333, 0.5, 0.1719], ["Si", 0.0, 0.8333, 0.1719], ["Si", 0.0, 0.3333, 0.1719], ["C", 1.0, 0.5, 0.1861], ["C", 0.1667, 0.8333, 0.1861], ["C", 0.0, 0.0, 0.1861], ["C", 0.1667, 0.3333, 0.1861], ["C", 0.3333, 0.6667, 0.1861], ["C", 0.3333, 0.1667, 0.1861], ["C", 0.5, 0.5, 0.1861], ["C", 0.6667, 0.8333, 0.1861], ["C", 0.5, 1.0, 0.1861], ["C", 0.6667, 0.3333, 0.1861], ["C", 0.8333, 0.6667, 0.1861], ["C", 0.8333, 0.1667, 0.1861], ["Si", 1.0, 0.5, 0.2292], ["Si", 0.1667, 0.8333, 0.2292], ["Si", 0.0, 0.0, 0.2292], ["Si", 0.1667, 0.3333, 0.2292], ["Si", 0.3333, 0.6667, 0.2292], ["Si", 0.3333, 0.1667, 0.2292], ["Si", 0.5, 0.5, 0.2292], ["Si", 0.6667, 0.8333, 0.2292], ["Si", 0.5, 1.0, 0.2292], ["Si", 0.6667, 0.3333, 0.2292], ["Si", 0.8333, 0.6667, 0.2292], ["Si", 0.8333, 0.1667, 0.2292], ["C", 0.1667, 0.6667, 0.2435], ["C", 0.3333, 0.0, 0.2435], ["C", 0.1667, 0.1667, 0.2435], ["C", 0.3333, 0.5, 0.2435], ["C", 0.5, 0.8333, 0.2435], ["C", 0.5, 0.3333, 0.2435], ["C", 0.6667, 0.6667, 0.2435], ["C", 0.8333, 0.0, 0.2435], ["C", 0.6667, 0.1667, 0.2435], ["C", 0.8333, 0.5, 0.2435], ["C", 0.0, 0.8333, 0.2435], ["C", 0.0, 0.3333, 0.2435], ["H", 0.1667, 0.6667, 0.2679], ["H", 0.3333, 0.0, 0.2679], ["H", 0.1667, 0.1667, 0.2679], ["H", 0.3333, 0.5, 0.2679], ["H", 0.5, 0.8333, 0.2679], ["H", 0.5, 0.3333, 0.2679], ["H", 0.6667, 0.6667, 0.2679], ["H", 0.8333, 0.0, 0.2679], ["H", 0.6667, 0.1667, 0.2679], ["H", 0.8333, 0.5, 0.2679], ["H", 0.0, 0.8333, 0.2679], ["H", 0.0, 0.3333, 0.2679], ["O", 0.8253, 0.3557, 0.865], ["Lu", 0.4824, 0.8405, 0.6902], ["Lu", 0.0136, 0.6153, 0.8709], ["Lu", 0.8296, 0.6657, 0.81], ["Ga", 0.9271, 0.4437, 0.7241], ["O", 0.4983, 0.0121, 0.6615], ["O", 0.9414, 0.701, 0.9103], ["O", 0.763, 0.1132, 0.9084], ["O", 0.6866, 0.1399, 0.8155], ["O", 0.0075, 0.8916, 0.7242], ["O", 0.1667, 0.3355, 0.6617], ["Ga", 0.6711, 0.1681, 0.9404], ["O", 0.3583, 0.5336, 0.9145], ["O", 0.3142, 0.3655, 0.8314], ["Lu", 0.5878, 0.6869, 0.7526], ["Ga", 0.8911, 0.221, 0.8715], ["Ga", 0.1358, 0.2082, 0.821], ["O", 0.6253, 0.6661, 0.7065], ["O", 0.0486, 0.8184, 0.7828], ["Lu", 0.8969, 0.3613, 0.8052], ["O", 0.9888, 0.6304, 0.7119], ["O", 0.6699, 0.8228, 0.962], ["O", 0.6389, 0.4127, 0.718], ["O", 0.284, 0.9622, 0.9016], ["O", 0.8011, 0.2599, 0.712], ["Ga", 0.1401, 0.6841, 0.6833], ["O", 0.2777, 0.8428, 0.709], ["O", 0.3372, 0.6605, 0.9639], ["O", 0.4963, 0.8432, 0.9164], ["O", 0.6189, 0.1976, 0.7589], ["O", 0.6869, 0.4, 0.805], ["Lu", 0.3367, 0.7952, 0.88], ["O", 0.0476, 0.3137, 0.8995], ["Ga", 0.2924, 0.1016, 0.8735], ["O", 0.3083, 0.2557, 0.896], ["O", 0.9837, 0.5905, 0.8207], ["O", 0.6676, 0.3261, 0.9624], ["O", 0.9537, 0.9719, 0.9034], ["Lu", 0.9769, 0.1464, 0.9326], ["O", 0.6304, 0.4569, 0.8908], ["Ga", 0.8693, 0.8121, 0.9301], ["O", 0.339, 0.1605, 0.9611], ["Lu", 0.1972, 0.9978, 0.6927], ["Ga", 0.0296, 0.6685, 0.942], ["Ga", 0.1533, 0.7726, 0.8108], ["O", 0.4928, 0.4303, 0.7706], ["O", 0.1316, 0.0716, 0.8483], ["O", 0.8241, 0.1674, 0.9641], ["Lu", 0.9679, 0.2184, 0.6889], ["O", 0.3828, 0.6555, 0.7317], ["O", 0.9842, 0.983, 0.9621], ["Lu", 0.5791, 0.1997, 0.697], ["Lu", 0.4761, 0.3519, 0.9288], ["O", 0.3143, 0.6596, 0.6632], ["O", 0.4765, 0.1803, 0.8514], ["Ga", 0.335, 0.0002, 0.9411], ["O", 0.659, 0.8478, 0.6611], ["O", 0.7905, 0.7045, 0.7622], ["O", 0.8758, 0.492, 0.7612], ["O", 0.8561, 0.6804, 0.9631], ["Ga", 0.6565, 0.9191, 0.8906], ["Lu", 0.8277, 0.854, 0.6913], ["Ga", 0.1047, 0.322, 0.755], ["Ga", 0.1933, 0.5133, 0.9379], ["O", 0.1524, 0.3389, 0.961], ["O", 0.3769, 0.1271, 0.7883], ["O", 0.088, 0.418, 0.718], ["O", 0.1494, 0.8307, 0.6586], ["O", 0.1486, 0.6351, 0.9147], ["O", 0.0169, 0.5121, 0.6618], ["Lu", 0.3188, 0.4792, 0.6959], ["Ga", 0.6911, 0.6319, 0.874], ["O", 0.1398, 0.1748, 0.7795], ["O", 0.5668, 0.0028, 0.7223], ["O", 0.3392, 0.1624, 0.6619], ["O", 0.8672, 0.9059, 0.8135], ["O", 0.8662, 0.0386, 0.72], ["O", 0.6631, 0.3594, 0.6609], ["Ga", 0.7422, 0.1043, 0.7446], ["O", 0.0142, 0.2751, 0.8355], ["O", 0.622, 0.6088, 0.8342], ["O", 0.3599, 0.129, 0.7262], ["O", 0.8156, 0.6708, 0.6621], ["Ga", 0.6641, 0.3948, 0.7607], ["O", 0.4845, 0.4906, 0.6616], ["Lu", 0.2437, 0.4208, 0.8741], ["O", 0.1777, 0.8401, 0.9632], ["Ga", 0.634, 0.2931, 0.8766], ["O", 0.6924, 0.9177, 0.7672], ["O", 0.6817, 0.7463, 0.9051], ["O", 0.9105, 0.2117, 0.7689], ["Ga", 0.5486, 0.1978, 0.8109], ["O", 0.0166, 0.509, 0.9635], ["Ga", 0.4651, 0.4978, 0.8099], ["Lu", 0.671, 0.9315, 0.8181], ["O", 0.8107, 0.1593, 0.658], ["O", 0.2023, 0.5858, 0.8606], ["O", 0.299, 0.7991, 0.784], ["Ga", 0.9654, 0.7186, 0.7462], ["O", 0.5072, 0.516, 0.9621], ["O", 0.4998, 0.0176, 0.9626], ["O", 0.4605, 0.6572, 0.7939], ["O", 0.5317, 0.8547, 0.8562], ["Ga", 0.9412, 0.9393, 0.8596], ["Ga", 0.5068, 0.6953, 0.9376], ["Ga", 0.6529, 0.5217, 0.6838], ["O", 0.2491, 0.3125, 0.7307], ["Ga", 0.3331, 0.2365, 0.7589], ["O", 0.5546, 0.197, 0.9128], ["Ga", 0.3016, 0.6368, 0.7716], ["Lu", 0.9282, 0.9679, 0.7663], ["O", 0.0046, 0.011, 0.6623], ["Lu", 0.3991, 0.986, 0.7533], ["O", 0.8131, 0.0184, 0.8603], ["O", 0.8795, 0.7377, 0.8576], ["O", 0.1418, 0.4691, 0.7819], ["O", 0.1925, 0.8352, 0.8496]]}, "structure_after_r2scan": {"lattice_angstrom": [[9.228, 5.328, 0.0], [-9.228, 5.328, 0.0], [0.0, 0.0, 43.942]], "sites_fractional": [["Si", 0.0004, 0.5, 0.6245], ["Si", 0.163, 0.8333, 0.6217], ["Si", 0.9998, 0.0037, 0.6239], ["Si", 0.1647, 0.3319, 0.6236], ["Si", 0.3281, 0.6639, 0.6238], ["Si", 0.3323, 0.1666, 0.6244], ["Si", 0.4963, 0.497, 0.6237], ["Si", 0.6656, 0.8352, 0.624], ["Si", 0.497, 0.002, 0.6241], ["Si", 0.6647, 0.3364, 0.6229], ["Si", 0.8304, 0.665, 0.6237], ["Si", 0.826, 0.1662, 0.6223], ["C", 0.1653, 0.6667, 0.6091], ["C", 0.3309, 0.9998, 0.6092], ["C", 0.1662, 0.1672, 0.6094], ["C", 0.3313, 0.4999, 0.6099], ["C", 0.4967, 0.8327, 0.6106], ["C", 0.4974, 0.3333, 0.609], ["C", 0.6636, 0.6661, 0.61], ["C", 0.8317, 0.0005, 0.6093], ["C", 0.6614, 0.1679, 0.6088], ["C", 0.834, 0.501, 0.6096], ["C", 0.9959, 0.834, 0.6096], ["C", 0.998, 0.3328, 0.6096], ["Si", 0.1666, 0.6664, 0.5662], ["Si", 0.3333, 0.0003, 0.5664], ["Si", 0.1665, 0.1666, 0.5665], ["Si", 0.3331, 0.4999, 0.5665], ["Si", 0.4992, 0.8331, 0.5668], ["Si", 0.4993, 0.333, 0.5664], ["Si", 0.6661, 0.6664, 0.5667], ["Si", 0.8334, 0.9998, 0.5664], ["Si", 0.6653, 0.1669, 0.5662], ["Si", 0.8337, 0.5001, 0.5665], ["Si", 0.9988, 0.8335, 0.5664], ["Si", 0.9997, 0.3333, 0.5666], ["C", 0.1667, 0.5, 0.5521], ["C", 0.3333, 0.8333, 0.5521], ["C", 0.1667, 1.0, 0.5521], ["C", 0.3333, 0.3333, 0.5521], ["C", 0.5, 0.6667, 0.5521], ["C", 0.5, 0.1667, 0.5521], ["C", 0.6667, 0.5, 0.5521], ["C", 0.8333, 0.8333, 0.5521], ["C", 0.6667, 1.0, 0.5521], ["C", 0.8333, 0.3333, 0.5521], ["C", 0.0, 0.6667, 0.5521], ["C", 0.0, 0.1667, 0.5521], ["Si", 0.1667, 0.5, 0.509], ["Si", 0.3333, 0.8333, 0.509], ["Si", 0.1667, 1.0, 0.509], ["Si", 0.3333, 0.3333, 0.509], ["Si", 0.5, 0.6667, 0.509], ["Si", 0.5, 0.1667, 0.509], ["Si", 0.6667, 0.5, 0.509], ["Si", 0.8333, 0.8333, 0.509], ["Si", 0.6667, 1.0, 0.509], ["Si", 0.8333, 0.3333, 0.509], ["Si", 0.0, 0.6667, 0.509], ["Si", 0.0, 0.1667, 0.509], ["C", 0.1667, 0.6667, 0.4947], ["C", 0.3333, 0.0, 0.4947], ["C", 0.1667, 0.1667, 0.4947], ["C", 0.3333, 0.5, 0.4947], ["C", 0.5, 0.8333, 0.4947], ["C", 0.5, 0.3333, 0.4947], ["C", 0.6667, 0.6667, 0.4947], ["C", 0.8333, 0.0, 0.4947], ["C", 0.6667, 0.1667, 0.4947], ["C", 0.8333, 0.5, 0.4947], ["C", 0.0, 0.8333, 0.4947], ["C", 0.0, 0.3333, 0.4947], ["Si", 0.1667, 0.6667, 0.4517], ["Si", 0.3333, 0.0, 0.4517], ["Si", 0.1667, 0.1667, 0.4517], ["Si", 0.3333, 0.5, 0.4517], ["Si", 0.5, 0.8333, 0.4517], ["Si", 0.5, 0.3333, 0.4517], ["Si", 0.6667, 0.6667, 0.4517], ["Si", 0.8333, 0.0, 0.4517], ["Si", 0.6667, 0.1667, 0.4517], ["Si", 0.8333, 0.5, 0.4517], ["Si", 0.0, 0.8333, 0.4517], ["Si", 0.0, 0.3333, 0.4517], ["C", 1.0, 0.5, 0.4375], ["C", 0.1667, 0.8333, 0.4375], ["C", 0.0, 0.0, 0.4375], ["C", 0.1667, 0.3333, 0.4375], ["C", 0.3333, 0.6667, 0.4375], ["C", 0.3333, 0.1667, 0.4375], ["C", 0.5, 0.5, 0.4375], ["C", 0.6667, 0.8333, 0.4375], ["C", 0.5, 1.0, 0.4375], ["C", 0.6667, 0.3333, 0.4375], ["C", 0.8333, 0.6667, 0.4375], ["C", 0.8333, 0.1667, 0.4375], ["Si", 1.0, 0.5, 0.3944], ["Si", 0.1667, 0.8333, 0.3944], ["Si", 0.0, 0.0, 0.3944], ["Si", 0.1667, 0.3333, 0.3944], ["Si", 0.3333, 0.6667, 0.3944], ["Si", 0.3333, 0.1667, 0.3944], ["Si", 0.5, 0.5, 0.3944], ["Si", 0.6667, 0.8333, 0.3944], ["Si", 0.5, 1.0, 0.3944], ["Si", 0.6667, 0.3333, 0.3944], ["Si", 0.8333, 0.6667, 0.3944], ["Si", 0.8333, 0.1667, 0.3944], ["C", 0.1667, 0.6667, 0.3801], ["C", 0.3333, 0.0, 0.3801], ["C", 0.1667, 0.1667, 0.3801], ["C", 0.3333, 0.5, 0.3801], ["C", 0.5, 0.8333, 0.3801], ["C", 0.5, 0.3333, 0.3801], ["C", 0.6667, 0.6667, 0.3801], ["C", 0.8333, 0.0, 0.3801], ["C", 0.6667, 0.1667, 0.3801], ["C", 0.8333, 0.5, 0.3801], ["C", 0.0, 0.8333, 0.3801], ["C", 0.0, 0.3333, 0.3801], ["H", 0.1667, 0.6667, 0.3557], ["H", 0.3333, 0.0, 0.3557], ["H", 0.1667, 0.1667, 0.3557], ["H", 0.3333, 0.5, 0.3557], ["H", 0.5, 0.8333, 0.3557], ["H", 0.5, 0.3333, 0.3557], ["H", 0.6667, 0.6667, 0.3557], ["H", 0.8333, 0.0, 0.3557], ["H", 0.6667, 0.1667, 0.3557], ["H", 0.8333, 0.5, 0.3557], ["H", 0.0, 0.8333, 0.3557], ["H", 0.0, 0.3333, 0.3557], ["Si", 0.0021, 0.4983, 0.0009], ["Si", 0.1698, 0.8336, 0.0014], ["Si", 0.9991, 0.9948, 0.9996], ["Si", 0.167, 0.3336, 0.9992], ["Si", 0.336, 0.6654, 0.0011], ["Si", 0.336, 0.1661, 0.9989], ["Si", 0.5048, 0.503, 0.9995], ["Si", 0.67, 0.8317, 0.9994], ["Si", 0.5026, 0.0005, 0.0006], ["Si", 0.6693, 0.3326, 0.9992], ["Si", 0.8376, 0.6685, 0.9999], ["Si", 0.8336, 0.1656, 0.0015], ["C", 0.169, 0.6665, 0.0147], ["C", 0.3356, 0.0006, 0.0142], ["C", 0.1679, 0.1658, 0.0125], ["C", 0.3348, 0.498, 0.0142], ["C", 0.5026, 0.8337, 0.0139], ["C", 0.5017, 0.3335, 0.0131], ["C", 0.6704, 0.6668, 0.0144], ["C", 0.8349, 0.999, 0.0143], ["C", 0.6676, 0.1663, 0.0148], ["C", 0.8351, 0.4998, 0.0137], ["C", 0.0033, 0.833, 0.0149], ["C", 0.0015, 0.3323, 0.0147], ["Si", 0.1669, 0.6666, 0.0575], ["Si", 0.3337, 0.0003, 0.0574], ["Si", 0.167, 0.1668, 0.0566], ["Si", 0.3334, 0.4991, 0.0571], ["Si", 0.5007, 0.8335, 0.0571], ["Si", 0.5001, 0.3335, 0.0567], ["Si", 0.6674, 0.6666, 0.0571], ["Si", 0.8333, 0.9993, 0.0572], ["Si", 0.6666, 0.1666, 0.0575], ["Si", 0.8332, 0.4999, 0.057], ["Si", 0.0003, 0.8332, 0.0575], ["Si", 0.0004, 0.3332, 0.0574], ["C", 0.1667, 0.5, 0.0715], ["C", 0.3333, 0.8333, 0.0715], ["C", 0.1667, 1.0, 0.0715], ["C", 0.3333, 0.3333, 0.0715], ["C", 0.5, 0.6667, 0.0715], ["C", 0.5, 0.1667, 0.0715], ["C", 0.6667, 0.5, 0.0715], ["C", 0.8333, 0.8333, 0.0715], ["C", 0.6667, 1.0, 0.0715], ["C", 0.8333, 0.3333, 0.0715], ["C", 0.0, 0.6667, 0.0715], ["C", 0.0, 0.1667, 0.0715], ["Si", 0.1667, 0.5, 0.1146], ["Si", 0.3333, 0.8333, 0.1146], ["Si", 0.1667, 1.0, 0.1146], ["Si", 0.3333, 0.3333, 0.1146], ["Si", 0.5, 0.6667, 0.1146], ["Si", 0.5, 0.1667, 0.1146], ["Si", 0.6667, 0.5, 0.1146], ["Si", 0.8333, 0.8333, 0.1146], ["Si", 0.6667, 1.0, 0.1146], ["Si", 0.8333, 0.3333, 0.1146], ["Si", 0.0, 0.6667, 0.1146], ["Si", 0.0, 0.1667, 0.1146], ["C", 0.1667, 0.6667, 0.129], ["C", 0.3333, 0.0, 0.129], ["C", 0.1667, 0.1667, 0.129], ["C", 0.3333, 0.5, 0.129], ["C", 0.5, 0.8333, 0.129], ["C", 0.5, 0.3333, 0.129], ["C", 0.6667, 0.6667, 0.129], ["C", 0.8333, 0.0, 0.129], ["C", 0.6667, 0.1667, 0.129], ["C", 0.8333, 0.5, 0.129], ["C", 0.0, 0.8333, 0.129], ["C", 0.0, 0.3333, 0.129], ["Si", 0.1667, 0.6667, 0.1719], ["Si", 0.3333, 0.0, 0.1719], ["Si", 0.1667, 0.1667, 0.1719], ["Si", 0.3333, 0.5, 0.1719], ["Si", 0.5, 0.8333, 0.1719], ["Si", 0.5, 0.3333, 0.1719], ["Si", 0.6667, 0.6667, 0.1719], ["Si", 0.8333, 0.0, 0.1719], ["Si", 0.6667, 0.1667, 0.1719], ["Si", 0.8333, 0.5, 0.1719], ["Si", 0.0, 0.8333, 0.1719], ["Si", 0.0, 0.3333, 0.1719], ["C", 1.0, 0.5, 0.1861], ["C", 0.1667, 0.8333, 0.1861], ["C", 0.0, 0.0, 0.1861], ["C", 0.1667, 0.3333, 0.1861], ["C", 0.3333, 0.6667, 0.1861], ["C", 0.3333, 0.1667, 0.1861], ["C", 0.5, 0.5, 0.1861], ["C", 0.6667, 0.8333, 0.1861], ["C", 0.5, 1.0, 0.1861], ["C", 0.6667, 0.3333, 0.1861], ["C", 0.8333, 0.6667, 0.1861], ["C", 0.8333, 0.1667, 0.1861], ["Si", 1.0, 0.5, 0.2292], ["Si", 0.1667, 0.8333, 0.2292], ["Si", 0.0, 0.0, 0.2292], ["Si", 0.1667, 0.3333, 0.2292], ["Si", 0.3333, 0.6667, 0.2292], ["Si", 0.3333, 0.1667, 0.2292], ["Si", 0.5, 0.5, 0.2292], ["Si", 0.6667, 0.8333, 0.2292], ["Si", 0.5, 1.0, 0.2292], ["Si", 0.6667, 0.3333, 0.2292], ["Si", 0.8333, 0.6667, 0.2292], ["Si", 0.8333, 0.1667, 0.2292], ["C", 0.1667, 0.6667, 0.2435], ["C", 0.3333, 0.0, 0.2435], ["C", 0.1667, 0.1667, 0.2435], ["C", 0.3333, 0.5, 0.2435], ["C", 0.5, 0.8333, 0.2435], ["C", 0.5, 0.3333, 0.2435], ["C", 0.6667, 0.6667, 0.2435], ["C", 0.8333, 0.0, 0.2435], ["C", 0.6667, 0.1667, 0.2435], ["C", 0.8333, 0.5, 0.2435], ["C", 0.0, 0.8333, 0.2435], ["C", 0.0, 0.3333, 0.2435], ["H", 0.1667, 0.6667, 0.2679], ["H", 0.3333, 0.0, 0.2679], ["H", 0.1667, 0.1667, 0.2679], ["H", 0.3333, 0.5, 0.2679], ["H", 0.5, 0.8333, 0.2679], ["H", 0.5, 0.3333, 0.2679], ["H", 0.6667, 0.6667, 0.2679], ["H", 0.8333, 0.0, 0.2679], ["H", 0.6667, 0.1667, 0.2679], ["H", 0.8333, 0.5, 0.2679], ["H", 0.0, 0.8333, 0.2679], ["H", 0.0, 0.3333, 0.2679], ["O", 0.8441, 0.3506, 0.8651], ["Lu", 0.4893, 0.8309, 0.6898], ["Lu", 0.0263, 0.6022, 0.8709], ["Lu", 0.8467, 0.6542, 0.8098], ["Ga", 0.9485, 0.4356, 0.725], ["O", 0.4983, 0.0046, 0.6616], ["O", 0.9516, 0.6908, 0.9099], ["O", 0.7737, 0.104, 0.9081], ["O", 0.7068, 0.1332, 0.8171], ["O", 0.023, 0.8843, 0.7235], ["O", 0.168, 0.3315, 0.661], ["Ga", 0.6759, 0.1584, 0.9404], ["O", 0.3679, 0.5298, 0.9147], ["O", 0.3293, 0.3562, 0.8312], ["Lu", 0.6037, 0.6782, 0.7527], ["Ga", 0.9053, 0.2112, 0.8712], ["Ga", 0.1525, 0.1981, 0.821], ["O", 0.6417, 0.6537, 0.707], ["O", 0.0673, 0.8113, 0.7824], ["Lu", 0.9159, 0.3519, 0.8049], ["O", 0.0099, 0.6219, 0.7133], ["O", 0.6706, 0.8216, 0.9626], ["O", 0.6606, 0.4018, 0.7178], ["O", 0.2991, 0.9581, 0.9016], ["O", 0.8205, 0.2514, 0.7136], ["Ga", 0.15, 0.6801, 0.6825], ["O", 0.2914, 0.8381, 0.7087], ["O", 0.3404, 0.6578, 0.9639], ["O", 0.5091, 0.8369, 0.916], ["O", 0.6394, 0.1838, 0.7607], ["O", 0.7058, 0.3918, 0.8049], ["Lu", 0.35, 0.7866, 0.8797], ["O", 0.0615, 0.3025, 0.8988], ["Ga", 0.3133, 0.0996, 0.8736], ["O", 0.3325, 0.2553, 0.8956], ["O", 0.0023, 0.5815, 0.8203], ["O", 0.6663, 0.3207, 0.9621], ["O", 0.9753, 0.9677, 0.9038], ["Lu", 0.9815, 0.14, 0.9332], ["O", 0.6495, 0.4533, 0.8905], ["Ga", 0.8825, 0.8053, 0.9292], ["O", 0.3432, 0.1579, 0.9608], ["Lu", 0.217, 0.9968, 0.6932], ["Ga", 0.0398, 0.6622, 0.9418], ["Ga", 0.1713, 0.7645, 0.8105], ["O", 0.512, 0.4179, 0.7705], ["O", 0.1508, 0.065, 0.8487], ["O", 0.8282, 0.1657, 0.964], ["Lu", 0.9719, 0.2001, 0.6878], ["O", 0.3966, 0.6457, 0.7308], ["O", 0.989, 0.9815, 0.9627], ["Lu", 0.608, 0.1923, 0.696], ["Lu", 0.4975, 0.3502, 0.9296], ["O", 0.3158, 0.6544, 0.6629], ["O", 0.4946, 0.1756, 0.8509], ["Ga", 0.3367, 0.9953, 0.9415], ["O", 0.6668, 0.8418, 0.6615], ["O", 0.8078, 0.6965, 0.7623], ["O", 0.893, 0.4785, 0.7617], ["O", 0.8597, 0.6784, 0.9627], ["Ga", 0.6704, 0.9101, 0.8908], ["Lu", 0.8392, 0.8417, 0.6909], ["Ga", 0.1211, 0.3064, 0.7547], ["Ga", 0.2031, 0.507, 0.9377], ["O", 0.155, 0.3346, 0.9611], ["O", 0.3954, 0.1156, 0.788], ["O", 0.101, 0.3998, 0.7175], ["O", 0.153, 0.8278, 0.6591], ["O", 0.1586, 0.6281, 0.9147], ["O", 0.0188, 0.5103, 0.6614], ["Lu", 0.3233, 0.4654, 0.6955], ["Ga", 0.7088, 0.6273, 0.8736], ["O", 0.1601, 0.165, 0.7795], ["O", 0.5843, 0.9927, 0.7218], ["O", 0.3326, 0.16, 0.6612], ["O", 0.8866, 0.9002, 0.8134], ["O", 0.873, 0.0226, 0.72], ["O", 0.6629, 0.3506, 0.6602], ["Ga", 0.7578, 0.091, 0.7452], ["O", 0.0303, 0.2647, 0.8352], ["O", 0.6392, 0.5996, 0.8335], ["O", 0.3845, 0.1237, 0.726], ["O", 0.8207, 0.6611, 0.6615], ["Ga", 0.683, 0.3821, 0.7604], ["O", 0.4908, 0.4875, 0.6617], ["Lu", 0.2593, 0.411, 0.8743], ["O", 0.1797, 0.8364, 0.963], ["Ga", 0.6521, 0.2897, 0.8762], ["O", 0.7034, 0.9063, 0.7681], ["O", 0.6987, 0.7424, 0.9047], ["O", 0.9286, 0.1927, 0.7693], ["Ga", 0.5678, 0.1892, 0.8107], ["O", 0.017, 0.5034, 0.9636], ["Ga", 0.4822, 0.4845, 0.8097], ["Lu", 0.6914, 0.9255, 0.8188], ["O", 0.8093, 0.1637, 0.6587], ["O", 0.2168, 0.5763, 0.8609], ["O", 0.3152, 0.7876, 0.7833], ["Ga", 0.9838, 0.714, 0.7461], ["O", 0.5121, 0.5133, 0.9622], ["O", 0.5021, 0.0125, 0.9625], ["O", 0.4702, 0.6378, 0.7929], ["O", 0.5473, 0.8448, 0.856], ["Ga", 0.9615, 0.9325, 0.8603], ["Ga", 0.5119, 0.69, 0.9388], ["Ga", 0.6594, 0.509, 0.6838], ["O", 0.2669, 0.3003, 0.7303], ["Ga", 0.3527, 0.2265, 0.7589], ["O", 0.5706, 0.1936, 0.912], ["Ga", 0.3146, 0.6236, 0.7709], ["Lu", 0.9445, 0.961, 0.7666], ["O", 0.0026, 0.0106, 0.662], ["Lu", 0.4174, 0.9756, 0.7529], ["O", 0.8305, 0.0085, 0.8608], ["O", 0.8968, 0.7309, 0.857], ["O", 0.1534, 0.4556, 0.7804], ["O", 0.2096, 0.8262, 0.8492]]}, "definitions": "The barrier for holes is the channel's valence edge less the insulator's, and that for electrons is the insulator's conduction edge less the channel's. By our own rule, the glass's valence edge passes over one filled level for every 20 anions, which in oxides usually puts it 0.2 to 0.7 eV under the highest, and with nitrogen can put it further. Its conduction edge passes over up to as many empty levels that are spread over fewer than ten atoms.", "run_times": ["r²SCAN and HSE06 on the channel's crystal (8 atoms): 8 s on 16 vCPUs (Intel Xeon).", "melt, quench and vibrations of the glass with PET-MAD, 6 runs (115 atoms): 1,586 to 1,708 s each on 4 vCPUs (AMD EPYC, Intel Xeon).", "r²SCAN relaxation of the glass in the DFT code, 6 runs (115 atoms): 341 to 1,049 s each on 16 vCPUs (Intel Xeon).", "levels of the glass in the DFT code, once with HSE06 and twice with dielectric-dependent PBE0, 6 runs (115 atoms): 651 to 1,281 s each on 16 vCPUs (Intel Xeon).", "melt and quench of the insulator on the channel with PET-MAD, 10 runs (285 atoms): 728 to 1,676 s each on 16 vCPUs (AMD EPYC, Intel Xeon).", "r²SCAN relaxation of the stack in the DFT code, 10 runs (381 atoms): 230 to 863 s each on 16 vCPUs (Intel Xeon)."]}